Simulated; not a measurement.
{"formula": "CH6Br3MnP", "space_group": "P1", "property": "orbital make-up of the electronic states", "method": {"name": "r²SCAN+rVV10, with Löwdin's projections of the states", "program": "our DFT code", "known_error": "In our tests on 61 crystals, our DFT code and VASP agreed within 0.05 eV on a centre and 1 point on a share nine times in ten, but another choice of orbitals often changes a share by 10 to 60% of itself, and typically moves a centre by 0.1 eV, or by 0.3 for an early metal's d and 0.7 for a metal's p."}, "notes": ["Our DFT code projects the states on free atoms' orbitals, made orthogonal by Löwdin's method, and our own script averages over energy, so counts and shares are approximate.", "A shell's centre is the mean energy of the middle 80% of its filled states, over all its element's atoms, and its marks are the means around their 10% and 90% points. Its count includes its share of the bonds, so a formally empty shell has one too.", "Energies are from the valence-band top, and states are counted down to −12 eV, or −17 for C 2p, P 3p and Br 4p. A shell may have gaps between its marks, so its centre is a mean and needn't be a level. Weight in a distant band can pull a mark far out, and the centre too.", "The shares of the highest filled and the lowest empty state are means over any states that are degenerate with them. Those within 0.3 eV can differ, since a flatter band nearby can outweigh that state.", "The rest of the states lies in shells that aren't named, such as most elements' outer s, or in no orbital, as between the atoms. Most metals' empty p shells aren't projected on, so their neighbours' counts and shares take in part of that weight.", "These states are calculated without spin–orbit coupling, which would split Br 4p.", "The remaining notes are on the crystal's structure and ground state.", "Without a U, the gap in r²SCAN+rVV10 of a compound with moments on an open d shell can be several times too narrow.", "r²SCAN+rVV10 can choose the wrong magnetic order, or give one to a crystal that really has none."], "caution": "The crystal's structure or ground state is in some doubt; see the notes after the results.", "structure": {"cell": {"a": 6.492, "b": 7.801, "c": 15.374, "alpha": 90.75, "beta": 85.93, "gamma": 87.45}, "sites": [["Mn", "1a", 0, 0, 0], ["Mn", "1a", 0.1252, 0.4983, 0.4997], ["Mn", "1a", 0.5002, 0.9973, 0.0007], ["Mn", "1a", 0.6274, 0.4961, 0.4999], ["C", "1a", 0.2533, 0.4796, 0.8795], ["C", "1a", 0.4301, 0.0167, 0.37], ["C", "1a", 0.7901, 0.0854, 0.7355], ["C", "1a", 0.9085, 0.5544, 0.2276], ["P", "1a", 0.2766, 0.9572, 0.2843], ["P", "1a", 0.3009, 0.5751, 0.7763], ["P", "1a", 0.7778, 0.4899, 0.1354], ["P", "1a", 0.8283, -0.0074, 0.6287], ["H", "1a", 0.1093, 0.4124, 0.8802], ["H", "1a", 0.1394, 0.6902, 0.7586], ["H", "1a", 0.3517, 0.8041, 0.2435], ["H", "1a", 0.2648, 0.0821, 0.2194], ["H", "1a", 0.2417, 0.5793, 0.9303], ["H", "1a", 0.3221, 0.45, 0.7092], ["H", "1a", 0.4252, 0.9172, 0.4192], ["H", "1a", 0.3682, 0.1382, 0.3987], ["H", "1a", 0.3806, 0.3885, 0.8908], ["H", "1a", 0.4832, 0.6644, 0.7732], ["H", "1a", 0.5886, 1.0306, 0.3435], ["H", "1a", 0.5808, 0.5719, 0.1357], ["H", "1a", 0.6574, 0.8994, 0.6092], ["H", "1a", 0.6528, 0.1714, 0.739], ["H", "1a", 0.8238, 0.513, 0.2868], ["H", "1a", 0.7496, 0.3126, 0.1361], ["H", "1a", 0.7698, 0.9836, 0.783], ["H", "1a", 0.8603, 0.1155, 0.5637], ["H", "1a", 0.9151, 0.6935, 0.2278], ["H", "1a", 0.9244, 0.1569, 0.7496], ["H", "1a", 0.8831, 0.5332, 0.057], ["H", "1a", 1.064, 0.4945, 0.2227], ["H", "1a", 1.0026, 0.8794, 0.6232], ["H", "1a", 1.0744, -0.0713, 0.3174], ["Br", "1a", 0.2259, 0.2362, 0.0762], ["Br", "1a", 0.2726, 0.0032, 0.8623], ["Br", "1a", 0.2487, 0.7655, 0.0702], ["Br", "1a", 0.3525, 0.7316, 0.5748], ["Br", "1a", 0.3997, 0.508, 0.3614], ["Br", "1a", 0.3775, 0.2606, 0.57], ["Br", "1a", 0.7447, 0.2418, 0.9446], ["Br", "1a", 0.7274, -0.0191, 0.1442], ["Br", "1a", 0.7736, 0.7658, 0.9254], ["Br", "1a", 0.8523, 0.4962, 0.6411], ["Br", "1a", 0.8733, 0.7457, 0.4429], ["Br", "1a", 0.9048, 0.2711, 0.4217]], "relaxed_in": "r²SCAN+rVV10", "starting_structure": "a calculated one from the Alexandria database"}, "values": {"filled_shells": {"Mn 3d": {"electrons_per_atom": 5.3, "centre_eV": -2.33, "lower_mark_eV": -3.5, "upper_mark_eV": -0.4}, "C 2p": {"electrons_per_atom": 3.6, "centre_eV": null, "lower_mark_eV": null, "upper_mark_eV": -4.7}, "P 3p": {"electrons_per_atom": 2.9, "centre_eV": null, "lower_mark_eV": null, "upper_mark_eV": -4.6}, "H 1s": {"electrons_per_atom": 0.7, "centre_eV": -6.39, "lower_mark_eV": -11.3, "upper_mark_eV": -5.0}, "Br 4p": {"electrons_per_atom": 5.6, "centre_eV": -2.13, "lower_mark_eV": -3.7, "upper_mark_eV": -0.9}}, "shares_within_0.3_eV_of_the_valence_band_top_percent": {"Br 4p": 60, "Mn 3d": 38, "the rest": 1}, "shares_within_0.3_eV_of_the_conduction_band_bottom_percent": {"Mn 3d": 89, "Br 4p": 4, "H 1s": 1, "P 3p": 1, "the rest": 6}, "shares_of_the_highest_filled_state_percent": {"Br 4p": 62, "Mn 3d": 36, "the rest": 1}, "shares_of_the_lowest_empty_state_percent": {"Mn 3d": 85, "Br 4p": 5, "H 1s": 1, "P 3p": 1, "the rest": 8}}, "ground_state": {"method": "r²SCAN+rVV10", "program": "our DFT code", "energy_above_hull_meV_per_atom": 0, "magnetic_order": "ferrimagnetic"}, "notes_on_the_results": {"notes": ["Part of C 2p lies far down, among the s bands, which pull its lower mark down to −7.5 eV, and can pull its centre too, which comes out at −5.64 eV, so neither is given as a value.", "Part of P 3p lies far down, among the s bands, which pull its lower mark down to −8.8 eV, and can pull its centre too, which comes out at −6.20 eV, so neither is given as a value.", "The remaining notes are on the crystal's structure and ground state.", "The crystal's relaxation moved far from the starting structure.", "Its opposed Mn moments are equal, as in an antiferromagnet, and it counts as ferrimagnetic only because no symmetry relates their sites."]}, "run_times": {"this_property": ["Our DFT code, r²SCAN+rVV10 single point with density of states (48 atoms, 48 k-points, 252-point k-mesh for the density of states, spin-polarised): 17 min on 16 vCPUs (Intel Xeon)."]}}